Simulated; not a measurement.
{"formula": "GaAl3Sb4", "space_group": "P-43m", "property": "phonon-limited carrier mobility", "of": {"carriers": "holes"}, "method": {"name": "Iterated Boltzmann equation with all phonons and electron–phonon matrix elements in PBEsol at the structure given, dipoles and quadrupoles included, on bands that our own script fitted to HSE06's, with spin–orbit coupling in the bands but not in the permittivities", "program": "ABINIT 10.8.3, and our DFT code for HSE06's bands", "known_error": "It leaves out defects, dopants and two-phonon scattering, and in our tests on ten mobilities it gave 0.7 to 3.2 times the measured value, and typically 1.7 times."}, "notes": ["The mobility is the ordered model's. Order can split the bands' edges, and scattering by disorder is left out, so the disordered alloy's may be several times lower.", "The remaining notes are on the crystal's structure and ground state.", "Without spin–orbit coupling, a narrow gap in r²SCAN+rVV10 of a compound of Sb, Te, Hg or Tl can be too wide as well as too narrow.", "With spin–orbit coupling a gap in r²SCAN+rVV10 is usually too narrow, so it needn't be nearer the real one than the gap without."], "structure": {"cell": {"a": 6.146}, "sites": [["Ga", "1a", 0, 0, 0], ["Al", "3c", 0, 0.5, 0.5], ["Sb", "4e", 0.2494, 0.2494, 0.2494]], "relaxed_in": "r²SCAN+rVV10", "starting_structure": "an ordered model of a disordered alloy, made by putting other elements into a structure from the Materials Project or the Crystallography Open Database and relaxing it with the learned potential PET-OMat"}, "values": {"drift_mobility_300K_cm2_per_V_s": 580, "weighted_mobility_300K_cm2_per_V_s": 240, "diffusion_coefficient_300K_cm2_per_s": 15, "momentum_relaxation_time_300K_fs": 120, "acoustic_branches_share_of_resistance_to_nearest_5_percent": 30, "conductivity_mass_300K_in_electron_masses": 0.36, "density_of_states_mass_of_all_valleys_300K_in_electron_masses": 0.56, "effective_density_of_states_300K_1e19_per_cm3": 1.0, "modelled_seebeck_coefficient_at_1e18_per_cm3_300K_microvolt_per_K": 370, "modelled_highest_power_factor_300K_microwatt_per_cm_K2": 26, "electronic_permittivity": 11.4, "static_permittivity": 12.7, "highest_phonon_energy_meV": 41}, "ground_state": {"method": "r²SCAN+rVV10", "program": "our DFT code", "energy_above_hull_meV_per_atom": 2, "magnetic_order": "none"}, "notes_on_the_results": {"notes": ["The holes lie in one valley at Γ. The band nearest the gap holds 93% of the holes, and the next bands hold the rest.", "The permittivities are PBEsol's, with its gap widened by 0.69 eV, as much as HSE06 widens it between PBEsol's edges. 1/ε∞ − 1/ε₀, together with the polar phonons' energy, sets how strongly those of long wavelength scatter. At shorter wavelengths the scattering keeps more of PBEsol's own screening.", "The Seebeck coefficient and the power factor are from a model with these carriers alone, in which the conductivity is a power of the energy, fitted to the Boltzmann equation's solution. The power factor is the highest within the doping that the model covers, at about 10¹⁹ per cm³. The model leaves out scattering by dopants, screening by their carriers, and phonon drag. In our tests on 19 samples of seven crystals, within the doping that it covers, the model gave 0.3 to 1.4 times the measured Seebeck coefficients, and typically 0.8 times. It gave 1.2 to 6 times four measured power factors. With a third as many wavevectors the power factor is 13% higher. On that mesh the mobility changes the other way, so the difference comes from the model's fitted exponent or the density-of-states mass.", "With PBEsol's own bands (conductivity mass 0.39 mₑ) and electronic permittivity (13.8), the mobility would be about the same. With a third as many wavevectors for the carriers, the mobility is 2% lower."]}, "run_times": {"this_property": ["ABINIT, PBEsol search for band valleys with its ground state (8 atoms, bands with spin–orbit coupling): 15 min on 32 vCPUs (AMD EPYC).", "ABINIT, PBEsol DFPT electron–phonon coupling with its ground state and iterative Boltzmann mobilities (8 atoms, 3×3×3 q-mesh, k-meshes up to 44×44×44 near the band edge, bands with spin–orbit coupling): 2.7 h on 60 vCPUs (Intel Xeon)."]}}